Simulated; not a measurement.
{"formula": "SrMoO3", "space_group": "P-1", "property": "a calculation that gave no result", "of": {"calculation": "the vibrations' shifts with pressure"}, "method": {"name": "the vibrations' shifts with pressure, for the crystal as relaxed in r²SCAN+U (U = 2.7 eV on Mo)", "program": "dft"}, "notes": ["The remaining notes are on the crystal's structure and ground state.", "The gap in r²SCAN+U may be too narrow, but a U on Mo or W can also open a gap in a crystal that is really a metal.", "r²SCAN+U can choose the wrong magnetic order, or give one to a crystal that really has none.", "With a U, an order of the d orbitals can distort a crystal far more than it really does."], "caution": "Some of these results are doubtful; see the notes after them.", "structure": {"cell": {"a": 5.613, "b": 5.619, "c": 5.651, "alpha": 119.44, "beta": 91.23, "gamma": 118.53}, "sites": [["Sr", "2i", 0.2481, 0.4991, 0.7471], ["Mo", "1a", 0, 0, 0], ["Mo", "1f", 0.5, 0, 0.5], ["O", "2i", 0.2064, 0.9775, 0.271], ["O", "2i", 0.2263, 0.4911, 0.2843], ["O", "2i", 0.3131, 0.0542, 0.8034]], "relaxed_in": "r²SCAN+U (U = 2.7 eV on Mo)", "starting_structure": "a calculated one from the Alexandria database"}, "ground_state": {"method": "r²SCAN+U", "program": "dft", "energy_above_hull_meV_per_atom": 0, "magnetic_order": "antiferromagnetic"}, "notes_on_the_results": {"notes": ["No shifts with pressure are given, since the cell's shape doesn't follow smoothly.", "The remaining notes are on the crystal's structure and ground state.", "The crystal's relaxation began in space group C2/m with 10 atoms in the primitive cell, and didn't keep that symmetry."]}, "run_times": {"this_calculation": ["r²SCAN+U relaxation in a fixed cell, 11 runs (20 atoms, 150 k-points, spin-polarised): from 26 s (1 step) to 1.9 min (9 steps) on 16 vCPUs (AMD EPYC), summing to 15 min."]}}